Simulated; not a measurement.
{"formula": "K4CrO5", "space_group": "I4", "property": "effective masses", "method": {"name": "r²SCAN without spin–orbit coupling or phonons, as the bare bands' conductivity masses, averaged over each edge's carriers at 300 K", "program": "The DFT code and BoltzTraP2 26.3.1"}, "notes": ["A carrier's mass is the harmonic mean over directions.", "The distance to the next band is the least at one k-point, among the states within 0.1 eV of the edge.", "A density-of-states mass gives the effective density of states at 300 K, and can lie under the conductivity mass where a band isn't parabolic.", "Values are capped at 50 mₑ. A heavier mass is only rough, and the interpolation's noise can make it far too light.", "Coordinates of k are in the reciprocal axes of the conventional cell.", "The remaining notes are on the crystal's structure and ground state.", "The gap in r²SCAN is typically 20 to 30% too narrow, by our tests."], "caution": "Some of these results are doubtful; see the notes after them.", "structure": {"cell": {"a": 7.848, "c": 5.413}, "sites": [["K", "8c", 0.1011, 0.2978, 0], ["Cr", "2a", 0, 0, 0.4404], ["O", "2a", 0, 0, 0.1335], ["O", "8c", 0.0685, 0.2121, 0.5148]], "relaxed_in": "r²SCAN", "starting_structure": "a calculated one from the Alexandria database"}, "values": {"electron_mass_mₑ": "over 50", "electron_masses_by_direction_mₑ": {"in the ab plane": 42, "along c": "over 50"}, "electron_density_of_states_mass_mₑ": 33, "effective_density_of_conduction_states_at_300_K_per_cm3": 4.9e+21, "conduction_bottom_at": "zone-boundary point k = (0.5, 0, 0.5)", "distance_to_the_next_conduction_band_eV": 0.34, "hole_mass_mₑ": "over 50", "hole_masses_by_direction_mₑ": {"in the ab plane": "over 50", "along c": "over 50"}, "hole_density_of_states_mass_mₑ": 42, "effective_density_of_valence_states_at_300_K_per_cm3": 6.9e+21, "valence_top_at": "zone-boundary point k = (1, 0, 0)", "distance_to_the_next_valence_band_eV": 0.72}, "ground_state": {"method": "r²SCAN", "program": "dft", "energy_above_hull_meV_per_atom": 92, "magnetic_order": "none"}, "notes_on_the_results": {"notes": ["Electrons, whose edge lies at the zone-boundary point k = (0.5, 0, 0.5): 41.9 mₑ in the ab plane and 93 along c, with a harmonic mean of 51. Their density-of-states mass, with all bands and valleys, is 33.5 mₑ. At the edge's own wavevector, the next band lies 0.39 eV higher. Among the states within 0.1 eV of the edge, that vertical distance falls to about 0.34 eV.", "Holes, whose edge lies at the zone-boundary point k = (1, 0, 0): 760 mₑ in the ab plane and 100 along c, with a harmonic mean of 240. Their density-of-states mass, with all bands and valleys, is 42.1 mₑ. At the edge's own wavevector, the next band lies 0.76 eV lower. Among the states within 0.1 eV of the edge, that vertical distance falls to about 0.72 eV.", "The gap of these bands, 1.50 eV, is well under HSE06's with spin–orbit coupling, 2.71, so their edges may be other states than the real ones, or have other shapes."], "on_the_method": {"known_error": "We have no test on bands as narrow as its electrons' and holes', whose masses depend strongly on the functional, and whose real carriers often hop as small polarons."}}, "run_times": {"this_property": ["r²SCAN single point with band energies, 3 runs (10 atoms, 48 k-points): from 6 s (bands at 1 k-point) to 15 s (bands at 50 k-points) on 4 vCPUs (Intel Xeon), summing to 35 s.", "r²SCAN single point with band energies, 2 runs (10 atoms, 48 k-points, bands at 320 k-points): 16 to 21 s each on 16 vCPUs (Intel Xeon).", "BoltzTraP2, band interpolation and Boltzmann transport (10 atoms, 4 bands, 55 irreducible k-points): 4 s on 4 vCPUs (AMD EPYC).", "Together these used 12 vCPU-minutes."]}}